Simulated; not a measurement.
{"formula": "V3Mo2Pd", "space_group": "P4/mmm", "property": "magnetic ordering temperature, exchange couplings and magnons", "method": {"name": "r²SCAN linear response, with a classical Monte Carlo", "program": "The DFT code and UppASD 6.0.2"}, "notes": ["The spins are turned slightly, with all the electrons free to relax, and the energy is mapped on E = −Σ J e·e over pairs of unit vectors, so a positive J favours parallel spins.", "The Curie–Weiss temperature is much rougher than an ordering temperature, and can have the wrong sign where couplings compete.", "A coupling's neighbours are the number of such pairs that an atom of its first site has, on average.", "An element's sites are numbered as they come in the structure.", "The remaining notes are on the crystal's structure and ground state.", "r²SCAN can give a metal moments that are too large, or that the real one lacks, and can choose the wrong order."], "caution": "Some of these results are doubtful; see the notes after them.", "values": {"neel_temperature_K": 274, "mean_field_temperature_K": 322, "curie_weiss_temperature_K": 148, "model_keeps_the_order": true, "magnon_bandwidth_meV": 299, "fastest_magnon_speed_km_per_s": 59, "slowest_magnon_speed_km_per_s": 42, "mean_spins_with_what_they_induce_μB": {"V2": 0.76}, "chief_couplings": [{"pair": "V2–V2", "distance_Å": 3.08, "neighbours": 4, "spins": "parallel", "J_meV": 2.5}, {"pair": "V2–V2", "distance_Å": 3.23, "neighbours": 1, "spins": "parallel", "J_meV": 9.6}, {"pair": "V2–V2", "distance_Å": 4.35, "neighbours": 4, "spins": "parallel", "J_meV": 5.9}, {"pair": "V2–V2", "distance_Å": 4.46, "neighbours": 4, "spins": "parallel", "J_meV": 2.0}, {"pair": "V2–V2", "distance_Å": 5.42, "neighbours": 4, "spins": "parallel", "J_meV": 4.3}, {"pair": "V2–V2", "distance_Å": 7.33, "neighbours": 4, "spins": "opposed", "J_meV": -5.0}]}, "structure": {"cell": {"a": 3.078, "c": 9.129}, "sites": [["V", "1a", 0, 0, 0], ["V", "2g", 0, 0, 0.3229], ["Mo", "2h", 0.5, 0.5, 0.1683], ["Pd", "1d", 0.5, 0.5, 0.5]], "relaxed_in": "r²SCAN", "starting_structure": "a calculated one from the Alexandria database"}, "ground_state": {"method": "r²SCAN", "program": "dft", "energy_above_hull_meV_per_atom": 50, "magnetic_order": "antiferromagnetic"}, "notes_on_the_results": {"notes": ["In this calculation it is a metal. The moments on Mo (0.23 μB) and Pd (0.16 μB) count as induced, and not as spins. Induced moments are by Hirshfeld's partitioning.", "All of one atom's couplings add up to: V2 +83.4 meV. In such a sum each counts as positive where it favours this order. The model fades them out between 12 and 24 Å, and each sum is of the faded ones, though the chief couplings are given whole. In the model, parallel spins lie 23 meV per spin above this order, with the structure held.", "In the model this order is stable against every small turn, so no spiral, canting or other order lies lower.", "Moments this small change their size as they turn, which the model leaves out, so the temperatures may be wrong by a factor of two or more.", "The magnons are from linear spin-wave theory without anisotropy. The higher magnons would be broadened by the electrons' spin flips. The model holds these small moments at a fixed size, so its magnons may be far off.", "The response is on a k-mesh of 768 points, with a smearing of 0.1 eV.", "A metal's distant couplings converge slowly. In our test on 142 metals of up to 16 atoms, by the force theorem, a k-mesh 1.5 times as fine, with the couplings faded out by 36 Å, changed the mean-field temperature by a median 1%. It changed those stiffnesses and magnon speeds that we would give as values by a median 3%, and one in ten by over 14%, and it reversed the order's stability against small turns in 9 of the metals."]}, "run_times": {"this_property": ["r²SCAN single point (12 atoms, 98 k-points, spin-polarised, light settings): 13 s on 4 vCPUs (AMD EPYC).", "r²SCAN single point with exchange couplings (12 atoms, 768 k-points, spin-polarised): 19 min on 16 vCPUs (Intel Xeon).", "UppASD, classical Heisenberg Monte Carlo temperature scan with the model's ground state and spin waves (4 spins and 2,634 couplings per cell, supercells of some thousands of spins): 7.5 min on 4 vCPUs (AMD EPYC).", "Together these used 5.5 vCPU-hours."]}}